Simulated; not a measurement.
{"formula": "C16H14", "space_group": "P2_1", "property": "relaxed structure and formation energy", "method": {"name": "r²SCAN+rVV10", "program": "dft", "known_error": "On molecular and organic crystals with hydrogen in our tests, none with a Hubbard U, it put 14 formation energies 0.1 eV per atom below their measured enthalpies, and made volumes 5% too small, on average. Its competing phases and elements may have used any of our builds. Put on one zero, their energies agreed within 0.13 meV per atom in nine of ten, but about one magnetic run in fifty ended in another state."}, "notes": ["The hull is built from a list of measured and predicted phases of these elements, in the same method. Most of those were relaxed by a learned potential and then loosely by DFT, which in a few left the potential's cell as it was.", "The formation energy leaves out zero-point energy, which matters with so much hydrogen.", "The cohesive energy is relative to free atoms, and not to free molecules.", "An organic compound can lie far above the hull and still keep, since its bonds change only over high barriers.", "The groups are judged by their atoms' distances, and leave out bonds to metals.", "A label such as C1 counts that element's sites, in the structure's order.", "The formation energy is relative to graphite and H₂ molecules.", "Our list of phases has no other structure of this formula, so none was compared.", "In a crystal of molecules, the gap in r²SCAN+rVV10 was typically 35 to 45% narrower than by G₀W₀ in our tests."], "structure": {"cell": {"a": 8.606, "b": 5.566, "c": 12.041, "beta": 110.83}, "sites": [["C", "2a", 0.0236, 0.0016, 0.1658], ["C", "2a", 0.0658, 0.6925, 0.904], ["C", "2a", 0.0668, 0.309, 0.8128], ["C", "2a", 0.1501, 0.0266, 0.5566], ["C", "2a", 0.1829, 0.0245, 0.4515], ["C", "2a", 0.1974, 0.8331, 0.6344], ["C", "2a", 0.2075, 0.0021, 0.2141], ["C", "2a", 0.2381, 0.6905, 0.95], ["C", "2a", 0.2397, 0.3087, 0.8578], ["C", "2a", 0.2629, 0.8291, 0.4216], ["C", "2a", 0.2776, 0.6381, 0.6061], ["C", "2a", 0.2971, 0.8284, 0.3096], ["C", "2a", 0.2964, 0.1509, 0.1722], ["C", "2a", 0.3098, 0.6354, 0.5012], ["C", "2a", 0.3264, 0.5, 0.9263], ["C", "2a", 0.4098, 0.6807, 0.2923], ["H", "2a", 0.0009, 0.8464, 0.9214], ["H", "2a", 0.0006, 0.1581, 0.7601], ["H", "2a", 0.0863, 0.1795, 0.5764], ["H", "2a", 0.1454, 0.1768, 0.3918], ["H", "2a", 0.1701, 0.8303, 0.7156], ["H", "2a", 0.2388, 0.273, 0.0991], ["H", "2a", 0.3023, 0.8409, 1.004], ["H", "2a", 0.3063, 0.1585, 0.8384], ["H", "2a", 0.3131, 0.4847, 0.6651], ["H", "2a", 0.3695, 0.4793, 0.4804], ["H", "2a", 0.4308, 0.1535, 0.2114], ["H", "2a", 0.4285, 0.68, 0.208], ["H", "2a", 0.4611, 0.5016, 0.961], ["H", "2a", 0.4855, 0.5588, 0.3601]], "relaxed_in": "r²SCAN+rVV10", "before_relaxation": {"source": "a measured one from the Crystallography Open Database", "space_group": "P2_1", "cell": {"a": 8.579, "b": 5.797, "c": 12.157, "beta": 109.34}, "sites": [["C", "2a", 0.0295, 0, 0.1672], ["C", "2a", 0.0585, 0.6839, 0.8989], ["C", "2a", 0.0599, 0.312, 0.8142], ["C", "2a", 0.1527, 0.034, 0.5546], ["C", "2a", 0.1875, 0.0293, 0.4508], ["C", "2a", 0.1938, 0.8475, 0.6294], ["C", "2a", 0.2136, 0.0034, 0.2157], ["C", "2a", 0.2291, 0.6793, 0.9445], ["C", "2a", 0.2315, 0.3088, 0.8591], ["C", "2a", 0.2631, 0.8377, 0.4201], ["C", "2a", 0.269, 0.6569, 0.6007], ["C", "2a", 0.2994, 0.8348, 0.3088], ["C", "2a", 0.3027, 0.1478, 0.1759], ["C", "2a", 0.3032, 0.6514, 0.4976], ["C", "2a", 0.316, 0.4937, 0.9242], ["C", "2a", 0.4103, 0.6908, 0.2913], ["H", "2a", 0.0002, 0.8141, 0.9127], ["H", "2a", 0.0026, 0.1841, 0.7701], ["H", "2a", 0.1008, 0.1652, 0.5741], ["H", "2a", 0.1593, 0.1583, 0.3998], ["H", "2a", 0.1704, 0.8504, 0.7005], ["H", "2a", 0.2493, 0.2526, 0.1149], ["H", "2a", 0.2867, 0.8051, 0.9902], ["H", "2a", 0.2909, 0.1799, 0.8452], ["H", "2a", 0.2974, 0.5288, 0.6524], ["H", "2a", 0.3548, 0.5191, 0.4789], ["H", "2a", 0.4198, 0.1463, 0.2083], ["H", "2a", 0.4311, 0.6928, 0.2193], ["H", "2a", 0.4333, 0.4924, 0.9547], ["H", "2a", 0.4687, 0.5864, 0.351]]}}, "values": {"formation_energy_eV_per_atom": 0.029, "energy_above_hull_meV_per_atom": 179, "cohesive_energy_eV_per_atom": 5.17, "band_gap_eV": 3.1, "gap_is_direct": true, "least_direct_gap_eV": 3.1, "density_g_per_cm3": 1.27, "volume_Å3_per_atom": 8.98, "magnetic_order": "none", "covalent_groups_of_non_metals_per_formula_unit": {"C16H14": 1}, "dimensions_of_bonding": 0, "is_polar": true, "nearest_neighbours_Å": {"C–H": 1.08, "C–C": 1.34}, "neighbours": {"C1, C7, C10 and C12": "3 C at 1.34 to 1.49 Å", "C2, C3, C4, C5, C6, C8, C9, C11, C14 and C15": "1 H at 1.08 Å and 2 C at 1.39 to 1.40 Å (C–C–C 119 to 121°)", "C13 and C16": "2 H at 1.08 Å (117° apart) and 1 C at 1.34 Å", "H1, H2, H3, H4, H5, H6, H7, H8, H9, H10, H11, H12, H13 and H14": "1 C at 1.08 Å"}, "lowest_mixture_of_other_formulas": [{"formula": "CH4", "space_group": "I-43m", "share_of_atoms": 0.583, "formation_energy_eV_per_atom": -0.258, "structure_is_from": "the Materials Project"}, {"formula": "C", "share_of_atoms": 0.417}], "energy_above_that_mixture_meV_per_atom": 179}, "measured": ["Measured at 150 K: a = 8.579 Å, b = 5.797 Å, c = 12.157 Å and β = 109.34° (Lutz et al., Acta Crystallographica C, 2005; COD 2014806). The relaxed volume is 5.5% smaller. In the measured cell, the relaxed fractional coordinates put every atom but H within 0.13 Å of its measured place, and every H within 0.29 Å. A measured place of H is often rough, above all where it was found with X-rays, which hardly see H and put it too near the atom that it is bonded to.", "Measured: volume 9.51 Å³/atom (150 K, diffraction).", "Measured: volume 9.25 Å³/atom (100 K, diffraction)."], "notes_on_the_results": {"notes": ["DFT reaches this structure both by itself and after a learned potential has taken the relaxation's first steps. No distortion of lower symmetry was looked for, except any that an order of spins or orbitals brings, so the crystal may be unstable against one.", "Its volume ends 6% smaller than in the measured structure from which it began. The calculation leaves out thermal and zero-point expansion.", "The strongest bonds, judged by their lengths, form separate C₁₆H₁₄ groups, and the shortest contact between those is H–H at 2.12 Å. Between atoms other than H it is C–C at 3.28 Å.", "No moments survive from a start with parallel spins.", "The band gap is direct, at a point near k = (0, 0.44, 0.29). The valence bands are as high at the zone-boundary point k = (0, 0.5, 0), to within 0.01 eV. The conduction bands are as low at the zone-boundary point k = (0, 0.5, 0.5), to within 0.01 eV. Here k is in the reciprocal axes of the conventional cell."]}, "run_times": {"relaxation_and_ground_state": ["The learned potential PET-MAD, first guess at the structure, which DFT may not use (60 atoms): 35 s on 4 vCPUs (Intel Xeon).", "r²SCAN+rVV10 single point, 2 runs (60 atoms, 18 k-points, spin-polarised): 17 to 25 s each on 16 vCPUs.", "r²SCAN+rVV10 relaxation, 5 runs (60 atoms): from 9 s (18 k-points, 2 steps) to 29 s (18 k-points, 13 steps) on 16 vCPUs (AMD EPYC), summing to 96 s.", "r²SCAN+rVV10 single point with band energies, 3 runs (60 atoms, 18 k-points): from 17 s (bands at 23 k-points) to 21 s (bands at 28 k-points) on 16 vCPUs (AMD EPYC), summing to 59 s.", "Together these used 55 vCPU-minutes."]}}